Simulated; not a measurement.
{"formula": "BaSrAl4", "space_group": "Imm2", "property": "plasma frequency and Fermi velocity", "method": {"name": "r²SCAN", "program": "The DFT code and BoltzTraP2 26.3.1", "known_error": "In our tests on 28 metals, its plasma frequencies missed the measured ones by 13% in the median and were mostly too high, most of all in the magnets Fe and FeSn, at 1.7 and 2.6 times the measured."}, "notes": ["BoltzTraP2 interpolated the bands from 4533 irreducible k-points. The sums over the Fermi surface are at 300 K, without spin–orbit coupling. The plasma frequency is Drude's, unscreened. All electrons are taken to have one mean free path λ, which isn't calculated. Correlations that make electrons heavier are left out."], "structure": {"cell": {"a": 4.884, "b": 8.19, "c": 7.881}, "sites": [["Ba", "2a", 0, 0, 0], ["Sr", "2b", 0, 0.5, 0.1135], ["Al", "4d", 0, 0.1763, 0.4065], ["Al", "4d", 0, 0.3259, 0.7251]], "relaxed_in": "r²SCAN", "starting_structure": "a calculated one from the Alexandria database"}, "values": {"plasma_frequency_eV": 2.09, "rms_fermi_velocity_1e5_m_per_s": 5.74, "resistivity_times_mean_free_path_1e-16_ohm_m2": 68.0, "lowest_plasma_frequency_eV": 1.59, "highest_plasma_frequency_eV": 2.63, "resistivity_times_mean_free_path_along_best_axis_1e-16_ohm_m2": 45.8, "resistivity_times_mean_free_path_along_worst_axis_1e-16_ohm_m2": 105}, "ground_state": {"method": "r²SCAN", "program": "dft", "energy_above_hull_meV_per_atom": 12, "magnetic_order": "none"}, "notes_on_the_results": {"notes": ["The plasma frequency is 2.63 eV along a, 1.91 along c and 1.59 along b, with a root mean square of 2.09. On their own k-mesh, these sums have 0.13 states per eV and atom at the Fermi level.", "The resistivity times λ is 45.8 × 10⁻¹⁶ Ω m² along a, 78.4 along c and 105 along b, with a harmonic mean of 68.0."]}, "run_times": {"this_property": ["r²SCAN single point with band energies (6 atoms, 288 k-points, bands at 89 k-points): 14 s on 4 vCPUs (AMD EPYC).", "r²SCAN single point with band energies, 9 runs (6 atoms, 288 k-points): from 10 s (bands at 320 k-points) to 34 s (bands at 2,266 k-points) on 16 vCPUs (AMD EPYC), summing to 2.5 min.", "BoltzTraP2, band interpolation and Boltzmann transport, 4 runs (6 atoms, 4 bands): from 3 s (89 irreducible k-points) to 9 s (1,462 irreducible k-points) on 4 vCPUs (AMD EPYC), summing to 22 s.", "BoltzTraP2, band interpolation and Boltzmann transport (6 atoms, 4 bands, 4,533 irreducible k-points): 95 s on 32 vCPUs (AMD EPYC).", "Together these used 93 vCPU-minutes."]}}